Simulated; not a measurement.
{"formula": "Ba2Au2SbAs", "space_group": "P-6m2", "property": "band gap", "method": {"name": "HSE06, without phonons or spin–orbit coupling, but for the values that name the coupling", "program": "dft", "known_error": "In our tests HSE06 closed several narrow gaps, of up to 0.3 eV, and an optical one of 0.75 eV. A zero can also be false where the real crystal has a lower symmetry."}, "caution": "The crystal's structure or ground state is in some doubt; see the notes after the results.", "structure": {"cell": {"a": 4.67, "c": 9.172}, "sites": [["Ba", "2g", 0, 0, 0.24], ["Au", "1c", "1/3", "2/3", 0], ["Au", "1f", "2/3", "1/3", 0.5], ["Sb", "1d", "1/3", "2/3", 0.5], ["As", "1e", "2/3", "1/3", 0]], "relaxed_in": "r²SCAN+rVV10", "starting_structure": "a calculated one from the Open Quantum Materials Database"}, "values": {"band_gap_eV": 0.0, "band_gap_with_spin_orbit_eV": 0.0}, "ground_state": {"method": "r²SCAN+rVV10", "program": "dft", "energy_above_hull_meV_per_atom": 14, "band_gap_eV": 0.0, "band_gap_with_spin_orbit_eV": 0.0, "magnetic_order": "none"}, "notes_on_the_results": {"notes": ["The valence and conduction bands overlap, by at least 0.29 eV.", "When HSE06 is made self-consistent with spin–orbit coupling, any gap is still under 0.05 eV.", "The remaining notes are on the crystal's structure and ground state.", "The ground state's bands, in r²SCAN+rVV10, touch or overlap only slightly, and that functional can close a real gap."]}, "run_times": {"this_property": ["HSE06 single point with band energies (6 atoms, 108 k-points, bands at 5 k-points): 29 s on 16 vCPUs (AMD EPYC).", "HSE06+SOC single point with band energies, 3 runs (6 atoms, 108 k-points): from 4.1 min (bands at 2 k-points) to 6.6 min (bands at 21 k-points) on 16 vCPUs (AMD EPYC), summing to 17 min.", "Together these used 4.6 vCPU-hours."]}}